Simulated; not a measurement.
{"formula": "SrNbO3", "space_group": "R-3c", "property": "band gap", "method": {"name": "HSE06, without phonons or spin–orbit coupling", "program": "dft", "known_error": "In our tests HSE06 closed several narrow gaps, of up to 0.3 eV, and an optical one of 0.75 eV. A zero can also be false where the real crystal has a lower symmetry."}, "notes": ["The calculation keeps the crystal's symmetry, so it could miss a gap that needs orbitals or charges to order, or atoms to pair."], "values": {"band_gap_eV": 0.0}, "structure": {"cell": {"a": 5.71, "c": 13.917}, "sites": [["Sr", "6a", 0, 0, 0.25], ["Nb", "6b", 0, 0, 0], ["O", "18e", 0.4659, 0, 0.25]], "relaxed_in": "r²SCAN", "starting_structure": "a calculated one from the Open Quantum Materials Database"}, "ground_state": {"method": "r²SCAN", "program": "dft", "energy_above_hull_meV_per_atom": 2, "band_gap_eV": 0.0, "magnetic_order": "none"}, "run_times": {"this_property": ["HSE06 single point with band energies (10 atoms, 5×5×5 k-mesh, bands at 7 k-points): 20 s on 16 vCPUs (AMD EPYC).", "HSE06 single point (10 atoms, 5×5×5 k-mesh): 10 s on 16 vCPUs (AMD EPYC).", "Together these used 8.0 vCPU-minutes."]}}